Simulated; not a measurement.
{"formula": "OsB2", "space_group": "P6_3/mmc", "property": "Bader charges", "method": {"name": "r²SCAN, with Bader's analysis of the density", "program": "our DFT code", "known_error": "In our tests on over 100 crystals, our DFT code's and VASP's mean charges of an element differed by 0.01 e in the median, and by about 0.3 e at most, in perchlorates, where our DFT code's match a calculation with all the electrons."}, "notes": ["A Bader charge is not an oxidation state: in a salt it's usually smaller, and in an alloy it also counts how the atoms share the space.", "Our own script averages the atoms' charges, and gives any maximum of the density on a bond between two like atoms of a non-metal or metalloid to those atoms.", "Electrons between the atoms, as in an electride, count as an atom's unless the density has a maximum there.", "The values leave out spin–orbit coupling."], "values": {"mean_charges_e": {"Os": 0.13, "B": -0.06}, "mean_basin_volumes_Å3": {"Os": 13.8, "B": 6.7}}, "structure": {"cell": {"a": 2.931, "c": 7.29}, "sites": [["Os", "2c", "1/3", "2/3", 0.25], ["B", "4f", "1/3", "2/3", 0.5531]], "relaxed_in": "r²SCAN", "starting_structure": "a calculated one from the Materials Cloud three-dimensional crystals database, as copied in the data set Massive Atomic Diversity"}, "ground_state": {"method": "r²SCAN", "program": "our DFT code", "energy_above_hull_meV_per_atom": 13, "magnetic_order": "none"}, "notes_on_the_results": {"notes": ["The remaining notes are on the crystal's structure and ground state.", "The crystal lies 13 meV per atom above another structure of this formula, a measured one (COD 1510804) in space group Pmmn."]}, "run_times": {"this_property": ["Our DFT code, r²SCAN single point with Bader charges (6 atoms, 2,023 k-points): 14 s on 4 vCPUs (AMD EPYC)."]}}